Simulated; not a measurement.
{"formula": "Sr2FeNbO6", "space_group": "P4/mmm", "property": "altermagnetism and spin splitting", "method": {"name": "r²SCAN+U (U = 2.5 eV on Fe)", "program": "dft", "known_error": "Its classing of a given order agreed with a second analysis for all 137 antiferromagnets in our tests, so it is as sure as the calculated order and structure."}, "notes": ["The remaining notes are on the crystal's structure and ground state.", "The crystal lies 25 meV per atom above another structure of this formula, one from OQMD in space group I4/m.", "In our tests on oxides, the gap in r²SCAN with a U missed measured ones by 0.5 eV on average, and was about as often too wide as too narrow.", "r²SCAN+U can choose the wrong magnetic order, or give one to a crystal that really has none."], "structure": {"cell": {"a": 5.63, "c": 3.992}, "sites": [["Sr", "2e", 0, 0.5, 0.5], ["Fe", "1a", 0, 0, 0], ["Nb", "1c", 0.5, 0.5, 0], ["O", "1b", 0, 0, 0.5], ["O", "1d", 0.5, 0.5, 0.5], ["O", "4j", 0.2547, 0.2547, 0]], "relaxed_in": "r²SCAN+U (U = 2.5 eV on Fe)", "starting_structure": "a calculated one from the Alexandria database"}, "values": {"is_altermagnet": false, "largest_spin_moment_within_a_sphere_μB": 3.97}, "ground_state": {"method": "r²SCAN+U", "program": "dft", "energy_above_hull_meV_per_atom": 25, "magnetic_order": "antiferromagnetic"}, "notes_on_the_results": {"notes": ["In the calculated order, spins are opposed in all of the Fe–Fe pairs at 3.99 Å and in half at 5.63 Å. The real crystal's pattern can be another.", "It isn't an altermagnet, since a translation takes one spin's atoms to the other's, which makes the two spins' bands the same at every k-point. None of the orders that were searched is one."]}}